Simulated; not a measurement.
{"material": "amorphous SiO₂/largely crystalline HfO₂ with an oxide layer of 75% Sr and 25% Ho", "family": "dipole layers between amorphous silica and largely crystalline hafnia", "design": {"dopant": "Sr", "codopant": "Ho", "share": 25}, "added_cations_1e14_per_cm2": {"Ho": 1.81, "Sr": 5.44}, "method": "Learned potentials made this structure. NEP89 quenched the two films, and PET-MAD relaxed them, and then, with every mass set to 25 u, melted the middle of the stack at 5000 K, held it at 3200 K for 4.5 ps, cooled it to 1400 K in 9 ps and then to 100 K, and relaxed it. r²SCAN in our DFT code at 500 eV (PAW, Γ point, dipole correction) then relaxed it for up to 12 steps, towards 0.12 eV/Å. Atoms tagged 0 stayed where the potentials put them, and those tagged 2 moved as one body. The undoped stacks' and crystalline oxides' values were calculated beforehand in our DFT code, with the same PAW files. A threshold shift is the vacuum step of a blank, which is the same stack with a layer of HfO₂, less this stack's. The learned potential is poor for open 4f shells, so it melted Y in place of Ho, and only the DFT relaxation tells the two apart. There Ho is trivalent, with its 4f electrons held in the core, so their levels are left out of the gap.", "check_against_measurements": "This method missed its check: for six elements, differences between mean shifts were 0.32 V off, where 0.25 was allowed and predicting no change gives 0.44. That supports a large change's direction, and not its size. The other quantities are unchecked. No measured shift was compared for Ho. Measured with Sr alone, in other stacks: the most negative of five caps of unknown dose (Kirsch et al., Applied Physics Letters, 2008), whose shifts were 0.25 to 0.6 V in size (Sivasubramani et al., VLSI Symposium 2007).", "limits": "There is no silicon channel, gate metal or fixed charge, and the layer was put at the interface by hand. The potentials have no explicit long-range electrostatics. PET-MAD's energies favour large dipoles more than r²SCAN's do, so it probably exaggerates differences between layers. The slab's free faces can set its gap. The melt's height is fixed by an assumed volume for each oxide, which the added thickness mostly repeats.", "note": "This is one small glass. Its step scatters from glass to glass by 0.6 to 1.2 V, depending on the layer, so only the mean of many is a prediction. A state's shares are as our DFT code divides it among the atoms, and another division would give other shares.", "caution": "Some of these results are doubtful; see the notes after them.", "zero_of_the_shifts": "The blank only adds HfO₂ to HfO₂, which should shift nothing, yet its vacuum step lies 0.26 ± 0.05 V from that of the stack with no layer, for an unknown cause. So the zero of these shifts is unsure by about that much, and those from the blank were mostly more negative than the measured ones.", "threshold_shift_of_all_cells_V": {"mean": -0.954, "standard_error": 0.081, "cells": 128, "mean_from_the_stack_with_no_layer": -0.689}, "r2SCAN": {"vacuum_step_hafnia_less_silica_eV": -0.645, "slab_gap_eV": 4.183, "highest_filled_state_shares": {"O": 0.93, "Si": 0.0, "Hf": 0.03, "Sr": 0.02, "Ho": 0.02}, "lowest_empty_state_shares": {"O": 0.4, "Si": 0.0, "Hf": 0.6, "Sr": 0.0, "Ho": 0.0}, "threshold_shift_V": -0.239, "largest_force_left_eV_per_angstrom": 1.213, "dopants": {"Ho": {"effective_coordination_number": 5.73, "oxygen_bond_angstrom": 2.24, "share_of_its_oxygens_on_Si": 0.31, "share_of_its_oxygens_on_Hf": 0.92}, "Sr": {"effective_coordination_number": 5.03, "oxygen_bond_angstrom": 2.489, "share_of_its_oxygens_on_Si": 0.62, "share_of_its_oxygens_on_Hf": 0.42}}, "Si_O_Si_bridges": 43, "oxygens_on_one_Si": 11, "O_O_bonds": 0}, "structure_from_the_learned_potentials": {"cell_angstrom": [10.5, 10.5, 29.0], "elements": "O Si O O O O Si O O O Si O O Si O O Si Si Si O O Si O O O Si Si O Si O O O Si O O Si Si O O Si O Si O Si O O O O Si Si O O Si O O Si O O Si O O O O O O O Si O O O Si O O O Hf O O O O O Hf O O Hf O O Hf O O O Hf O O O Hf O O O Hf O Hf O O O O O O O O O O O Hf O O Hf Hf Hf O O Hf O O Hf Hf Hf Hf Hf Hf Hf O O O Hf Hf Hf O O O O O O Hf O Sr O O O O Sr Sr Sr Ho Sr O O Sr Ho O O O", "tags": "01001000101100110111010010110011010010011000100000010010000101110110111111221222111211221221211221211122211212222211212222212122211111112111121211111111111111111", "positions_angstrom": [[7.891, 5.193, 6.398], [9.209, 2.189, 10.743], [6.822, 0.282, 8.128], [1.609, 0.13, 8.079], [2.238, 1.186, 10.213], [0.536, 1.276, 5.957], [8.693, 3.921, 7.063], [8.406, 7.182, 8.1], [1.122, 9.308, 11.849], [0.491, 7.145, 7.992], [8.474, 5.004, 10.004], [7.887, 1.68, 9.91], [2.058, 3.404, 5.449], [9.74, 7.282, 9.038], [9.601, 6.126, 10.16], [6.875, 8.598, 9.918], [4.563, 2.6, 8.337], [1.217, 8.175, 10.744], [2.052, 5.367, 11.482], [7.043, 5.766, 10.259], [5.439, 8.671, 7.832], [8.377, 9.31, 15.732], [3.94, 5.146, 5.31], [1.858, 6.798, 5.719], [2.713, 5.419, 9.944], [4.308, 0.776, 6.008], [6.341, 7.243, 10.646], [7.738, 5.694, 13.796], [6.03, 9.64, 8.982], [7.02, 7.79, 5.926], [8.185, 8.287, 14.479], [3.483, 10.174, 11.912], [7.302, 1.797, 8.394], [10.299, 8.484, 9.947], [4.41, 7.724, 5.564], [0.564, 7.515, 6.396], [7.094, 7.141, 13.844], [9.622, 7.086, 5.768], [4.414, 2.258, 5.26], [2.269, 9.688, 12.923], [9.663, 1.85, 12.2], [1.221, 1.483, 8.881], [6.127, 2.892, 8.435], [3.434, 6.524, 6.046], [3.328, 5.072, 12.461], [3.928, 3.719, 7.383], [5.436, 10.142, 5.651], [4.317, 1.161, 7.6], [8.194, 6.815, 6.519], [3.628, 3.622, 5.794], [8.135, 2.38, 7.11], [1.359, 6.837, 11.661], [0.884, 2.815, 6.378], [3.536, 6.479, 7.656], [10.312, 1.857, 9.569], [1.424, 10.497, 6.457], [8.848, 4.271, 8.623], [2.868, 0.084, 5.72], [5.616, 8.594, 6.215], [8.567, 3.789, 11.049], [0.703, 9.109, 6.138], [6.61, 7.532, 12.219], [0.904, 4.306, 11.793], [4.97, 10.457, 9.923], [10.112, 3.799, 6.289], [4.121, 2.544, 9.846], [3.392, 6.744, 9.278], [1.507, 2.741, 7.894], [4.826, 6.928, 10.109], [9.816, 10.064, 15.936], [3.892, 0.934, 10.784], [2.474, 8.045, 9.677], [4.851, 6.202, 18.139], [9.263, 2.605, 15.378], [9.969, 0.558, 22.211], [8.222, 9.942, 21.924], [9.87, 0.734, 20.042], [6.47, 9.62, 23.736], [8.22, 7.218, 21.732], [8.217, 1.969, 21.724], [6.364, 4.843, 18.542], [4.552, 3.59, 18.31], [6.484, 0.792, 20.049], [4.718, 8.473, 23.313], [10.01, 6.147, 20.064], [9.798, 3.306, 19.625], [1.218, 8.474, 23.317], [1.218, 4.696, 21.926], [4.522, 8.894, 17.937], [4.718, 9.943, 21.921], [8.218, 3.22, 23.31], [1.818, 3.611, 18.532], [8.219, 4.694, 21.924], [7.172, 10.46, 15.643], [8.244, 7.266, 19.612], [2.97, 1.927, 23.68], [2.973, 7.178, 23.689], [0.603, 1.23, 17.861], [6.469, 5.807, 22.215], [2.945, 1.084, 19.865], [9.925, 10.062, 18.153], [2.948, 8.666, 19.894], [4.716, 4.695, 21.925], [6.465, 7.179, 23.684], [6.468, 1.928, 23.678], [3.006, 6.083, 20.062], [8.221, 0.919, 17.936], [4.715, 7.22, 21.729], [1.428, 6.404, 17.917], [4.716, 1.969, 21.724], [9.965, 1.926, 23.683], [1.218, 9.944, 21.924], [2.968, 0.558, 22.209], [1.215, 7.222, 21.734], [4.908, 1.045, 17.959], [8.168, 2.181, 19.593], [8.22, 8.472, 23.315], [3.01, 5.164, 18.138], [2.967, 9.62, 23.737], [1.215, 1.971, 21.727], [4.717, 3.22, 23.31], [9.97, 9.619, 23.74], [9.966, 7.177, 23.692], [1.2, 7.557, 19.562], [9.968, 5.81, 22.218], [0.957, 2.182, 19.584], [1.217, 3.222, 23.312], [6.47, 0.556, 22.209], [2.967, 5.81, 22.217], [4.679, 7.574, 19.625], [9.812, 8.585, 19.535], [2.876, 0.774, 16.548], [6.558, 8.482, 19.654], [7.598, 2.014, 16.196], [3.876, 2.641, 16.27], [4.901, 2.092, 19.642], [6.468, 4.368, 23.738], [3.475, 4.689, 16.264], [5.725, 2.46, 15.508], [1.272, 9.177, 18.068], [8.263, 8.75, 17.303], [9.968, 4.367, 23.74], [3.043, 10.182, 18.239], [2.966, 4.368, 23.74], [5.187, 9.838, 13.781], [6.513, 3.367, 19.983], [2.36, 2.753, 14.975], [1.597, 0.366, 13.775], [6.462, 6.021, 20.168], [3.614, 6.414, 14.519], [5.266, 3.962, 11.447], [2.058, 2.405, 12.569], [6.435, 9.938, 18.084], [10.002, 4.814, 17.811], [7.949, 6.021, 18.079], [5.722, 7.502, 14.592], [9.459, 4.093, 13.338], [0.878, 1.239, 15.571], [3.008, 8.628, 13.872], [4.49, 1.817, 12.07], [7.624, 3.366, 17.708]]}, "structure_after_r2SCAN": {"cell_angstrom": [10.5, 10.5, 29.0], "elements": "O Si O O O O Si O O O Si O O Si O O Si Si Si O O Si O O O Si Si O Si O O O Si O O Si Si O O Si O Si O Si O O O O Si Si O O Si O O Si O O Si O O O O O O O Si O O O Si O O O Hf O O O O O Hf O O Hf O O Hf O O O Hf O O O Hf O O O Hf O Hf O O O O O O O O O O O Hf O O Hf Hf Hf O O Hf O O Hf Hf Hf Hf Hf Hf Hf O O O Hf Hf Hf O O O O O O Hf O Sr O O O O Sr Sr Sr Ho Sr O O Sr Ho O O O", "tags": "01001000101100110111010010110011010010011000100000010010000101110110111111221222111211221221211221211122211212222211212222212122211111112111121211111111111111111", "positions_angstrom": [[7.891, 5.193, 6.398], [9.213, 2.176, 10.745], [6.822, 0.282, 8.128], [1.609, 0.13, 8.079], [2.248, 1.275, 10.145], [0.536, 1.276, 5.957], [8.693, 3.921, 7.063], [8.406, 7.182, 8.1], [0.979, 9.036, 12.067], [0.491, 7.145, 7.992], [8.457, 4.979, 10.009], [7.882, 1.66, 9.914], [2.058, 3.404, 5.449], [9.74, 7.282, 9.038], [9.564, 6.123, 10.157], [6.847, 8.574, 9.934], [4.563, 2.6, 8.337], [1.169, 8.038, 10.846], [1.956, 5.14, 11.249], [7.012, 5.725, 10.236], [5.439, 8.671, 7.832], [7.373, 9.545, 15.48], [3.94, 5.146, 5.31], [1.858, 6.798, 5.719], [2.622, 5.365, 9.767], [4.308, 0.776, 6.008], [6.252, 7.169, 10.548], [7.83, 5.792, 13.648], [6.03, 9.64, 8.982], [7.02, 7.79, 5.926], [7.282, 8.457, 14.292], [3.17, 10.239, 11.751], [7.302, 1.797, 8.394], [10.298, 8.441, 10.0], [4.41, 7.724, 5.564], [0.564, 7.515, 6.396], [6.701, 6.941, 13.737], [9.622, 7.086, 5.768], [4.414, 2.258, 5.26], [2.139, 9.752, 12.947], [9.67, 1.797, 12.203], [1.221, 1.483, 8.881], [6.127, 2.892, 8.435], [3.434, 6.524, 6.046], [3.169, 4.74, 12.262], [3.928, 3.719, 7.383], [5.436, 10.142, 5.651], [4.317, 1.161, 7.6], [8.194, 6.815, 6.519], [3.628, 3.622, 5.794], [8.135, 2.38, 7.11], [1.364, 6.625, 11.68], [0.884, 2.815, 6.378], [3.536, 6.479, 7.656], [10.289, 1.8, 9.554], [1.424, 10.497, 6.457], [8.848, 4.271, 8.623], [2.868, 0.084, 5.72], [5.616, 8.594, 6.215], [8.537, 3.755, 11.048], [0.703, 9.109, 6.138], [6.238, 7.421, 12.148], [0.773, 4.089, 11.338], [4.937, 10.38, 9.942], [10.112, 3.799, 6.289], [4.198, 2.516, 9.88], [3.319, 6.719, 9.242], [1.507, 2.741, 7.894], [4.768, 6.88, 9.985], [8.8, 10.283, 15.591], [3.864, 0.942, 10.719], [2.421, 7.989, 9.771], [3.702, 6.569, 17.585], [8.131, 2.714, 14.827], [8.821, 0.948, 21.704], [7.073, 10.331, 21.417], [8.734, 1.146, 19.563], [5.321, 10.009, 23.229], [7.072, 7.608, 21.225], [7.068, 2.358, 21.218], [5.248, 5.254, 17.981], [3.388, 3.961, 17.805], [5.344, 1.187, 19.549], [3.57, 8.862, 22.806], [8.869, 6.536, 19.544], [8.66, 3.702, 19.122], [0.07, 8.864, 22.81], [0.069, 5.085, 21.42], [3.437, 9.266, 17.49], [3.57, 10.332, 21.414], [7.07, 3.609, 22.804], [0.684, 4.014, 18.06], [7.071, 5.083, 21.418], [6.158, 10.658, 15.259], [7.134, 7.693, 19.092], [1.821, 2.317, 23.173], [1.825, 7.568, 23.182], [-0.603, 1.664, 17.341], [5.32, 6.197, 21.708], [1.82, 1.474, 19.396], [8.83, 10.476, 17.783], [1.844, 9.038, 19.436], [3.568, 5.084, 21.418], [5.317, 7.569, 23.177], [5.319, 2.317, 23.171], [1.874, 6.455, 19.553], [7.084, 1.29, 17.463], [3.566, 7.609, 21.222], [0.277, 6.807, 17.42], [3.568, 2.358, 21.218], [8.817, 2.316, 23.176], [0.07, 10.333, 21.417], [1.82, 0.948, 21.702], [0.067, 7.611, 21.227], [3.798, 1.434, 17.474], [7.032, 2.594, 19.09], [7.072, 8.861, 22.808], [1.844, 5.568, 17.631], [1.819, 10.01, 23.23], [0.067, 2.36, 21.22], [3.569, 3.609, 22.803], [8.822, 10.008, 23.233], [8.818, 7.566, 23.186], [0.067, 7.939, 19.094], [8.82, 6.199, 21.711], [-0.184, 2.583, 19.065], [0.068, 3.611, 22.806], [5.322, 0.946, 21.702], [1.819, 6.199, 21.71], [3.579, 7.922, 19.122], [8.732, 8.998, 19.172], [1.667, 1.213, 16.274], [5.425, 8.876, 19.203], [6.487, 2.336, 15.719], [2.733, 2.956, 15.928], [3.774, 2.495, 19.155], [5.319, 4.757, 23.231], [2.244, 4.968, 15.772], [4.554, 2.832, 15.071], [0.161, 9.585, 17.643], [7.188, 9.08, 17.058], [8.819, 4.756, 23.234], [1.958, 10.53, 17.841], [1.818, 4.757, 23.233], [5.201, 9.787, 13.074], [5.38, 3.772, 19.433], [1.061, 3.063, 14.55], [1.377, 0.407, 13.734], [5.294, 6.407, 19.634], [3.022, 6.473, 14.121], [5.339, 3.794, 11.759], [1.941, 2.345, 12.448], [5.313, 10.333, 17.657], [8.859, 5.2, 17.28], [6.832, 6.41, 17.585], [5.306, 6.69, 14.472], [9.559, 4.191, 13.299], [-0.127, 1.322, 15.018], [3.09, 8.831, 13.846], [4.625, 1.588, 12.056], [6.53, 3.75, 17.163]]}, "notes_on_the_results": {"known_limit": "Where our DFT code holds a lanthanide's 4f shell in the core, it uses pslibrary's PAW files with an added f projector. That projector was set by agreement with VASP, so a repeat in VASP isn't wholly independent. "}, "run_times": ["melt and quench of 2 cells with the learned potential PET-MAD, 64 runs (161 atoms): 2,515 to 6,656 s each on 4 vCPUs (AMD EPYC, Intel Xeon).", "r²SCAN relaxation in our DFT code, 128 runs (161 atoms): 128 to 1,848 s each on 16 vCPUs (AMD EPYC, Intel Xeon).", "HSE06 single point in our DFT code, 4 runs (161 atoms): 502 to 836 s each on 16 vCPUs (AMD EPYC, Intel Xeon)."]}